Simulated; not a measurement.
{"formula": "Cu2AlBS4", "space_group": "I-4", "property": "effective masses", "method": {"name": "r²SCAN without spin–orbit coupling or phonons, as the bare bands' conductivity masses, averaged over each edge's carriers at 300 K", "program": "The DFT code and BoltzTraP2 26.3.1", "known_error": "In our tests against HSE06 with spin–orbit coupling, r²SCAN's mean masses were 8% off for the electrons of 12 semiconductors and 13% off for the holes of nine, which were mostly too light."}, "notes": ["A carrier's mass is the harmonic mean over directions.", "The distance to the next band is the least at one k-point, among the states within 0.1 eV of the edge.", "The remaining notes are on the crystal's structure and ground state.", "r²SCAN puts Cu's and Ag's filled d levels too high, so such a compound's gap is typically 0.6 to 1.1 eV too narrow, and can close."], "structure": {"cell": {"a": 5.122, "c": 9.849}, "sites": [["Cu", "2a", 0, 0, 0], ["Cu", "2c", 0, 0.5, 0.25], ["Al", "2b", 0, 0, 0.5], ["B", "2d", 0, 0.5, 0.75], ["S", "8g", 0.2191, 0.2794, 0.6362]], "relaxed_in": "r²SCAN", "starting_structure": "a calculated one, made by putting other elements into a structure from the Materials Project or the Crystallography Open Database and relaxing it with the learned potential PET-OMat"}, "values": {"electron_mass_mₑ": 0.48, "electron_masses_by_direction_mₑ": {"in the ab plane": 0.4, "along c": 0.77}, "electron_density_of_states_mass_mₑ": 0.49, "effective_density_of_conduction_states_at_300_K_per_cm3": 8.7e+18, "conduction_bottom_at": "Γ", "distance_to_the_next_conduction_band_eV": 0.7, "hole_mass_mₑ": 1.5, "hole_masses_by_direction_mₑ": {"in the ab plane": 1.6, "along c": 1.2}, "hole_density_of_states_mass_mₑ": 1.7, "effective_density_of_valence_states_at_300_K_per_cm3": 5.8e+19, "valence_top_at": "Γ", "distance_to_the_next_valence_band_eV": 0.13}, "ground_state": {"method": "r²SCAN", "program": "dft", "energy_above_hull_meV_per_atom": 12, "magnetic_order": "none"}, "run_times": {"this_property": ["r²SCAN single point with band energies, 2 runs (8 atoms, 75 k-points): 6 s (bands at 67 k-points) and 12 s (bands at 34 k-points) on 4 vCPUs (AMD EPYC).", "r²SCAN single point with band energies, 4 runs (8 atoms, 75 k-points): from 4 s (bands at 265 k-points) to 13 s (bands at 289 k-points) on 16 vCPUs, summing to 37 s.", "BoltzTraP2, band interpolation and Boltzmann transport (8 atoms, 4 bands, 623 irreducible k-points): 20 s on 4 vCPUs (AMD EPYC).", "Together these used 12 vCPU-minutes."]}}